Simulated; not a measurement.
{"series": "A radical breaks one of a surface atom's bonds (the etchant: H; the surface: Si(100)-(2×1), with one H on each dimer atom; the site: 1; the atom's end groups: H; the atom's bonds to the solid: 3; the atom that the radical attacks: the reacting one; the kind of bond: one to the solid)", "what_changes": "the atom's replaced neighbours, and where an atom has unlike bonds the one that breaks", "about": "These values are gathered from the members' own records, and the series may have further members that aren't given here. A pair of members is compared in the methods that have both. The methods disagree on it if two put it in opposite orders, each by more than any stated margin, and it's otherwise too close to tell if one is within that margin. Signs are counted likewise. A percentage is null where the mean size is within the margin. Agreement between methods doesn't show that they're right.", "quantities": [{"quantity": "the largest rise on the whole way from the reactants to the products, any desorption included, in eV", "methods_and_checks": ["Plane-wave PAW DFT on slabs in the DFT code, with no zero-point terms. A learned potential proposed the structures, r²SCAN+rVV10 converged them, and any other method is a single point on those. For five abstractions of H from silanes and germane by H or Br atoms in the gas, whose measured activation energies are 0.03 to 0.22 eV, r²SCAN+rVV10 and HSE06-D3(BJ) gave no barrier, and CCSD(T) on r²SCAN+rVV10's paths was 67% too low, so all missed our mark. The highest step of one atom's removal didn't predict the measured activation energies of eight whole etches of Si and SiO₂, and missed our mark. Three of those, all by halogens or their atoms, had a stage for which no path to a stable product was found, and the other five were off by 0.8 eV on average (about 80%). RPBE has no dispersion term, so can put a state that dispersion binds, as it does a large adsorbed molecule, far too high. The methods' agreement is therefore also counted without it. A value “on a cluster” is a hybrid's on the slab, corrected to the named method on a cluster that is cut from it, and so isn't independent of that hybrid's."], "members": [{"member": "1 Ge, bond to *Ge (a back bond)", "note": "No saddle was found. Its own record lists a doubt. A search for the etchant's first reaction there has a record of its own. Its path was found by leading the etchant in along one line, and a free one may react elsewhere first.", "r²SCAN+rVV10": 0.0}, {"member": "1 Ge, bond to *Si (a back bond)", "note": "No saddle was found. Its own record lists a doubt. A search for the etchant's first reaction there has a record of its own. Its path was found by leading the etchant in along one line, and a free one may react elsewhere first.", "r²SCAN+rVV10": 0.0}, {"member": "1 Ge, bond to *SiH (a dimer bond)", "note": "No saddle was found. Its own record lists a doubt. A search for the etchant's first reaction there has a record of its own. Its path was found by leading the etchant in along one line, and a free one may react elsewhere first.", "r²SCAN+rVV10": 0.0}, {"member": "2 Ge, bond to *Ge (a back bond)", "note": "No saddle was found. Its own record lists a doubt. A search for the etchant's first reaction there has a record of its own. Its path was found by leading the etchant in along one line, and a free one may react elsewhere first.", "r²SCAN+rVV10": 0.0}, {"member": "2 Ge, bond to *SiH (a dimer bond)", "note": "No saddle was found. Its own record lists a doubt. A search for the etchant's first reaction there has a record of its own. Its path was found by leading the etchant in along one line, and a free one may react elsewhere first.", "r²SCAN+rVV10": 0.0}, {"member": "3 Ge, bond to *Ge (a back bond)", "note": "No saddle was found. Its own record lists a doubt. A search for the etchant's first reaction there has a record of its own. Its path was found by leading the etchant in along one line, and a free one may react elsewhere first.", "r²SCAN+rVV10": 0.0}, {"member": "3 Ge, bond to *GeH (a dimer bond)", "note": "No saddle was found. Its own record lists a doubt. A search for the etchant's first reaction there has a record of its own. Its path was found by leading the etchant in along one line, and a free one may react elsewhere first.", "r²SCAN+rVV10": 0.0}, {"member": "none, bond to *Si (a back bond)", "note": "No saddle was found. Its own record lists a doubt. A search for the etchant's first reaction there has a record of its own. Its path was found by leading the etchant in along one line, and a free one may react elsewhere first.", "r²SCAN+rVV10": 0.0}, {"member": "none, bond to *SiH (a dimer bond)", "note": "No saddle was found. Its own record lists a doubt. Its path was found by leading the etchant in along one line, and a free one may react elsewhere first.", "r²SCAN+rVV10": 0.0}]}, {"quantity": "the reaction energy, in eV", "methods_and_checks": ["Plane-wave PAW DFT on slabs in the DFT code, with no zero-point terms. A learned potential proposed the structures, r²SCAN+rVV10 converged them, and any other method is a single point on those. For five abstractions of H from silanes and germane by H or Br atoms in the gas, whose measured activation energies are 0.03 to 0.22 eV, r²SCAN+rVV10 and HSE06-D3(BJ) gave no barrier, and CCSD(T) on r²SCAN+rVV10's paths was 67% too low, so all missed our mark. The highest step of one atom's removal didn't predict the measured activation energies of eight whole etches of Si and SiO₂, and missed our mark. Three of those, all by halogens or their atoms, had a stage for which no path to a stable product was found, and the other five were off by 0.8 eV on average (about 80%). RPBE has no dispersion term, so can put a state that dispersion binds, as it does a large adsorbed molecule, far too high. The methods' agreement is therefore also counted without it. A value “on a cluster” is a hybrid's on the slab, corrected to the named method on a cluster that is cut from it, and so isn't independent of that hybrid's."], "members": [{"member": "1 Ge, bond to *Ge (a back bond)", "note": "Its own record lists a doubt. A search for the etchant's first reaction there has a record of its own.", "r²SCAN+rVV10": -1.13, "CCSD(T) on a cluster": -1.04, "HSE06-D3(BJ)": -1.04, "rev-vdW-DF2": -1.24, "RPBE": -1.03, "ωB97M-V on a cluster": -1.14}, {"member": "1 Ge, bond to *Si (a back bond)", "note": "Its own record lists a doubt. A search for the etchant's first reaction there has a record of its own.", "r²SCAN+rVV10": -1.02, "CCSD(T) on a cluster": -0.93, "HSE06-D3(BJ)": -0.95, "rev-vdW-DF2": -1.11, "RPBE": -0.9, "ωB97M-V on a cluster": -0.99}, {"member": "1 Ge, bond to *SiH (a dimer bond)", "note": "Its own record lists a doubt. A search for the etchant's first reaction there has a record of its own.", "r²SCAN+rVV10": -1.31, "CCSD(T) on a cluster": -1.24, "HSE06-D3(BJ)": -1.24, "rev-vdW-DF2": -1.36, "RPBE": -1.09, "ωB97M-V": -1.26}, {"member": "2 Ge, bond to *Ge (a back bond)", "note": "Its own record lists a doubt. A search for the etchant's first reaction there has a record of its own.", "r²SCAN+rVV10": -1.16, "CCSD(T) on a cluster": -1.07, "HSE06-D3(BJ)": -1.07, "rev-vdW-DF2": -1.29, "RPBE": -1.08, "ωB97M-V on a cluster": -1.18}, {"member": "2 Ge, bond to *SiH (a dimer bond)", "note": "Its own record lists a doubt. A search for the etchant's first reaction there has a record of its own.", "r²SCAN+rVV10": -1.32, "CCSD(T) on a cluster": -1.24, "HSE06-D3(BJ)": -1.25, "rev-vdW-DF2": -1.36, "RPBE": -1.1, "ωB97M-V": -1.27}, {"member": "3 Ge, bond to *Ge (a back bond)", "note": "Its own record lists a doubt. A search for the etchant's first reaction there has a record of its own.", "r²SCAN+rVV10": -1.16, "CCSD(T) on a cluster": -1.06, "HSE06-D3(BJ)": -1.07, "rev-vdW-DF2": -1.28, "RPBE": -1.08, "ωB97M-V on a cluster": -1.17}, {"member": "3 Ge, bond to *GeH (a dimer bond)", "note": "Its own record lists a doubt. A search for the etchant's first reaction there has a record of its own.", "r²SCAN+rVV10": -1.44, "CCSD(T) on a cluster": -1.41, "HSE06-D3(BJ)": -1.37, "rev-vdW-DF2": -1.52, "RPBE": -1.26, "ωB97M-V on a cluster": -1.49}, {"member": "none, bond to *Si (a back bond)", "note": "Its own record lists a doubt. A search for the etchant's first reaction there has a record of its own.", "r²SCAN+rVV10": -0.99, "CCSD(T) on a cluster": -0.91, "HSE06-D3(BJ)": -0.92, "rev-vdW-DF2": -1.07, "RPBE": -0.85, "ωB97M-V on a cluster": -0.96}, {"member": "none, bond to *SiH (a dimer bond)", "note": "Its own record lists a doubt.", "r²SCAN+rVV10": -1.31, "CCSD(T) on a cluster": -1.24, "HSE06-D3(BJ)": -1.24, "rev-vdW-DF2": -1.36, "RPBE": -1.08, "ωB97M-V": -1.25}], "agreement": {"margin": 0.03, "all methods but CCSD(T) on a cluster and RPBE and ωB97M-V on a cluster": {"on_each_member's_sign": {"agree": 9, "disagree": 0}, "on_each_pair's_order": {"agree": 29, "disagree": 0, "too_close_to_tell": 7}}, "all methods": {"on_each_member's_sign": {"agree": 9, "disagree": 0}, "on_each_pair's_order": {"agree": 23, "disagree": 0, "too_close_to_tell": 13}}, "HSE06-D3(BJ) against r²SCAN+rVV10": {"on_each_member's_sign": {"agree": 9, "disagree": 0}, "on_each_pair's_order": {"agree": 29, "disagree": 0, "too_close_to_tell": 7}, "mean_difference": 0.0767, "mean_absolute_difference_as_percent_of_the_mean_size": 6.4, "mean_absolute_difference_in_changes_between_members_as_percent_of_their_mean_size": 5.6}, "rev-vdW-DF2 against r²SCAN+rVV10": {"on_each_member's_sign": {"agree": 9, "disagree": 0}, "on_each_pair's_order": {"agree": 29, "disagree": 0, "too_close_to_tell": 7}, "mean_difference": -0.0833, "mean_absolute_difference_as_percent_of_the_mean_size": 6.9, "mean_absolute_difference_in_changes_between_members_as_percent_of_their_mean_size": 21.8}, "ωB97M-V against r²SCAN+rVV10": {"on_each_member's_sign": {"agree": 3, "disagree": 0}, "on_each_pair's_order": {"agree": 0, "disagree": 0, "too_close_to_tell": 3}, "mean_difference": 0.0533, "mean_absolute_difference_as_percent_of_the_mean_size": 4.1, "mean_absolute_difference_in_changes_between_members_as_percent_of_their_mean_size": null}, "CCSD(T) on a cluster against r²SCAN+rVV10": {"on_each_member's_sign": {"agree": 9, "disagree": 0}, "on_each_pair's_order": {"agree": 29, "disagree": 0, "too_close_to_tell": 7}, "mean_difference": 0.0778, "mean_absolute_difference_as_percent_of_the_mean_size": 6.5, "mean_absolute_difference_in_changes_between_members_as_percent_of_their_mean_size": 12.1}, "RPBE against r²SCAN+rVV10": {"on_each_member's_sign": {"agree": 9, "disagree": 0}, "on_each_pair's_order": {"agree": 23, "disagree": 0, "too_close_to_tell": 13}, "mean_difference": 0.152, "mean_absolute_difference_as_percent_of_the_mean_size": 12.6, "mean_absolute_difference_in_changes_between_members_as_percent_of_their_mean_size": 41.1}, "ωB97M-V on a cluster against r²SCAN+rVV10": {"on_each_member's_sign": {"agree": 6, "disagree": 0}, "on_each_pair's_order": {"agree": 11, "disagree": 0, "too_close_to_tell": 4}, "mean_difference": -0.005, "mean_absolute_difference_as_percent_of_the_mean_size": 2.2, "mean_absolute_difference_in_changes_between_members_as_percent_of_their_mean_size": 20.4}}}]}